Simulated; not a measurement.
{"material": "I4/mmm Pt₂Si(101) on P6₃/mmc Co(10-10)", "family": "joints between two conductors", "design": {"substrate": "Co", "film": "Pt2Si", "fit": 1}, "method": "One abrupt interface between two stoichiometric slabs in vacuum, at 0 K, with the film strained to the substrate. Indices are on the axes of each space group's standard setting. Each crystal was relaxed beforehand in r²SCAN+rVV10 in VASP. The learned potential PET-MAD ranked its faces and endings, and with D3 chose the arrangement, and but for magnetic metals and some other magnets set the film's thinning and inner displacements and each slab's far face, which DFT holds as they are. r²SCAN+rVV10 in our DFT code (PAW, 480 eV, dipole correction) relaxed up to 6 Å on each side of the interface, and the same atoms of each slab alone, for up to three pairs of endings. The values are those of the pair with the highest work of separation less the cost of its two cuts, which is the potential's less what the bare slabs gain in DFT.", "check_against_measurements": {"summary": "The works were compared with published values for 30 pairs. The 6 pairs of solid elements, whose values rest on estimated surface energies, were 0.27 J/m² off (root mean square), but the 24 of a metal on a carbide, nitride or boride, mostly measured as liquid drops and then raised by 28% (the median by which the solid metals' calculated surface energies exceed their liquids' measured surface tensions), were 1.3 J/m² too high on average, and their differences hardly beat predicting none (1.15 against 1.26 J/m²). The work functions of 41 faces, nearly all of elements, were 0.31 eV off, and 0.11 eV too low on average. Works between other compounds, and the distance, are unchecked. About a fifth of the library was added after this comparison: most of its magnets, ordered alloys and semimetals, every crystal of over 24 atoms, and those with Pr, Nd or a noble gas.", "properties": {"work of separation": {"bar": "missed, with an error in a change of 1.18 J/m², against a bar of 0.45 and 1.44 for predicting no change", "least_change_taken_as_resolved": "1.45 J/m²"}, "contact potential": {"bar": "missed, with an error in a change of 0.41 eV, against a bar of 0.30 and 0.82 for predicting no change", "least_change_taken_as_resolved": "0.45 eV"}}}, "warnings": ["Nothing tests how far the two crystals would react in time, or whether this interface could be grown. Other faces, endings or oxygen contents can give very different values."], "substrate": {"formula": "Co", "space_group": "P6_3/mmc", "lattice_lengths_A": [2.466, 2.466, 4.003], "face": "(10-10)", "cells_in_the_ending": 1, "outer_planes_before_relaxing": "Co, Co at 0.7 Å, Co at 2.1 Å, Co at 2.8 Å", "bare_work_function_eV": 4.83}, "film": {"formula": "Pt2Si", "space_group": "I4/mmm", "lattice_lengths_A": [3.938, 3.938, 5.954], "face": "(101)", "cells_in_the_ending": 1, "outer_planes_before_relaxing": "Pt, Si at 0.8 Å, Pt at 1.6 Å", "on_the_relaxed_bare_face": "each element's outermost atom lies at a depth of 0.0 Å for Pt and 0.4 Å for Si", "note": "The lattice lengths are the unstrained crystal's, and the bare levels the strained film's.", "bare_work_function_eV": 5.23}, "fit": "2 cells of Pt₂Si(101) on 3 of Co(10-10), with [010] along [0001], in 29.6 Å² and 60 atoms; the film is strained by +3.6% and +1.6% in the plane and −2.6% along its normal", "values": {"work_of_separation_J_per_m2": 3.19, "shortest_distance_across_A": 2.49, "contact_potential_eV": 0.4}, "standard_errors": {}, "definitions": {"work_of_separation_J_per_m2": "The energy to part the interface into two relaxed slabs, with the film still strained.", "shortest_distance_across_A": "The shortest distance between an atom of the substrate and one of the film.", "contact_potential_eV": "The film's work function less the substrate's, on the bare faces that join."}, "search": ["the learned potential PET-MAD, with D3's dispersion, relaxed 32 placings, and has a work of separation of 3.93 J/m² for this one", "Co ends, before relaxing and in one cell of its face, in Co, Co at 0.7 Å, Co at 2.1 Å, Co at 2.8 Å", "Pt₂Si ends, before relaxing and in one cell of its face, in Pt, Si at 0.8 Å, Pt at 1.6 Å", "the potential has no spin, and was given Ni in place of Co", "in the search, ferromagnetic Co kept its bulk's structure throughout"], "other_endings": [], "bonding": "shortest distance across 2.49 Å (Pt–Co, the film's atom first); contacts within 1.17 times their covalent radii and 0.7 Å of both atoms' shortest: Pt–Co 20.3 per nm² at 2.49–2.72 Å, Si–Co 20.3 per nm² at 2.50–2.59 Å", "structure": {"cell_A": [[0.0, 4.003, 0.0], [-7.399, 0.0, 0.0], [0.0, 0.0, 38.4]], "symbols": "Co Co Co Co Co Co Co Co Co Co Co Co Co Co Co Co Co Co Co Co Co Co Co Co Co Co Co Co Co Co Co Co Co Co Co Co Pt Si Pt Pt Si Pt Pt Si Pt Pt Si Pt Pt Si Pt Pt Si Pt Pt Si Pt Pt Si Pt", "substrate_atoms": 36, "positions_from_the_learned_potential_A": [[-3.7, 3.0, 7.41], [-4.93, 1.0, 8.12], [-2.47, 3.0, 9.55], [-3.7, 1.0, 10.26], [-3.7, 3.0, 11.68], [-4.93, 1.0, 12.39], [-2.47, 3.0, 13.82], [-3.7, 1.0, 14.53], [-3.7, 3.0, 15.95], [-4.93, 1.0, 16.67], [-2.47, 3.0, 18.09], [-3.7, 1.0, 18.8], [-1.23, 3.0, 7.41], [-2.47, 1.0, 8.12], [-0.0, 3.0, 9.55], [-1.23, 1.0, 10.26], [-1.23, 3.0, 11.68], [-2.47, 1.0, 12.39], [-0.0, 3.0, 13.82], [-1.23, 1.0, 14.53], [-1.23, 3.0, 15.95], [-2.47, 1.0, 16.67], [-0.0, 3.0, 18.09], [-1.23, 1.0, 18.8], [-6.17, 3.0, 7.41], [-7.4, 1.0, 8.12], [-4.93, 3.0, 9.55], [-6.17, 1.0, 10.26], [-6.17, 3.0, 11.68], [-7.4, 1.0, 12.39], [-4.93, 3.0, 13.82], [-6.17, 1.0, 14.53], [-6.17, 3.0, 15.95], [-7.4, 1.0, 16.67], [-4.93, 3.0, 18.09], [-6.17, 1.0, 18.8], [-3.67, 3.0, 30.99], [-4.93, 1.0, 30.63], [-2.4, 1.0, 29.69], [-4.85, 1.0, 28.14], [-2.42, 1.0, 27.32], [-3.69, 3.0, 26.57], [-2.57, 1.0, 24.93], [-3.81, 3.0, 24.19], [-5.07, 1.0, 23.44], [-4.0, 3.0, 21.86], [-4.98, 1.0, 20.82], [-2.43, 1.0, 21.0], [-7.37, 1.0, 30.99], [-1.23, 3.0, 30.63], [-6.1, 3.0, 29.69], [-1.15, 3.0, 28.14], [-6.12, 3.0, 27.32], [-7.39, 1.0, 26.57], [-6.27, 3.0, 24.93], [-0.17, 1.0, 24.17], [-1.42, 3.0, 23.29], [-7.35, 1.0, 21.89], [-1.37, 3.01, 20.14], [-6.34, 3.0, 20.37]], "relaxed_positions_A": [[-3.7, 3.0, 7.41], [-4.93, 1.0, 8.12], [-2.47, 3.0, 9.55], [-3.7, 1.0, 10.26], [-3.7, 3.0, 11.68], [-4.93, 1.0, 12.39], [-2.46, 3.0, 13.81], [-3.69, 1.0, 14.51], [-3.69, 3.0, 15.95], [-4.92, 1.0, 16.63], [-2.5, 3.0, 18.09], [-3.7, 1.0, 18.71], [-1.23, 3.0, 7.41], [-2.47, 1.0, 8.12], [0.0, 3.0, 9.55], [-1.23, 1.0, 10.26], [-1.23, 3.0, 11.68], [-2.47, 1.0, 12.39], [0.0, 3.0, 13.81], [-1.23, 1.0, 14.51], [-1.23, 3.0, 15.95], [-2.45, 1.0, 16.65], [-0.0, 3.0, 18.07], [-1.19, 1.0, 18.75], [-6.17, 3.0, 7.41], [-7.4, 1.0, 8.12], [-4.93, 3.0, 9.55], [-6.17, 1.0, 10.26], [-6.17, 3.0, 11.68], [-7.4, 1.0, 12.39], [-4.93, 3.0, 13.81], [-6.16, 1.0, 14.52], [-6.16, 3.0, 15.96], [-7.38, 1.0, 16.63], [-4.95, 3.0, 18.04], [-6.13, 1.0, 18.73], [-3.73, 3.0, 31.06], [-5.0, 1.0, 30.71], [-2.46, 1.0, 29.77], [-4.92, 1.0, 28.21], [-2.49, 1.0, 27.4], [-3.76, 3.0, 26.64], [-2.64, 1.0, 25.0], [-3.88, 3.0, 24.28], [-5.12, 1.0, 23.49], [-3.94, 3.0, 21.97], [-5.0, 1.0, 20.96], [-2.52, 1.0, 20.9], [-7.43, 1.0, 31.06], [-1.3, 3.01, 30.71], [-6.16, 3.0, 29.77], [-1.22, 3.0, 28.21], [-6.19, 3.0, 27.4], [-7.46, 1.0, 26.64], [-6.34, 3.0, 25.0], [-0.22, 1.0, 24.23], [-1.42, 3.0, 23.38], [-7.42, 1.0, 21.91], [-1.27, 3.0, 20.3], [-6.27, 3.0, 20.42]], "largest_force_eV_per_A": 0.042}, "run_times": ["structure search with the learned potential PET-MAD and D3 (60 atoms): 124 s on 16 vCPUs (Intel Xeon).", "r²SCAN+rVV10 relaxation of a slab in our DFT code, 3 runs (24 to 60 atoms): 30 to 259 s each on 16 vCPUs (AMD EPYC, Intel Xeon).", "r²SCAN+rVV10 single point of a slab in our DFT code, 3 runs (24 to 60 atoms): 25 to 256 s each on 16 vCPUs (AMD EPYC, Intel Xeon)."]}